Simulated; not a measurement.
{"formula": "In2NpCl8", "space_group": "C2/m", "property": "magnetic ground state among collinear orders", "method": {"name": "r²SCAN+rVV10", "program": "dft", "known_error": "On compounds of Ce, Yb and the actinides in our tests, it told rightly whether a magnet has a net moment or is an antiferromagnet in 29 of 41, and gave moments to 30 of 43 that have no magnetic order."}, "notes": ["The moments are spins alone, and a site's is that within a sphere whose radius is about 0.4 of its atom's shortest bond.", "A label such as Cl1 counts that element's sites, in the structure's order.", "A partly filled 5f shell has several states in r²SCAN, and a calculation can end in one that is up to 0.1 eV per atom above the lowest, with another gap and another ranking of the magnetic orders.", "The moments on neptunium are the spins alone, without the orbital moment, which opposes the spin and is usually as large or larger. The real moments on neptunium, and their order, may be quite different, or they may vanish.", "r²SCAN puts the filled 5f levels of neptunium too high and the empty ones too low, so the real gap may be much wider than r²SCAN's, as it was by 1.5 to 2 eV in our tests of three dioxides."], "caution": "Some of these results are doubtful; see the notes after them.", "structure": {"cell": {"a": 9.901, "b": 6.953, "c": 9.644, "beta": 100.24}, "sites": [["In", "4i", 0.0898, 0, 0.4079], ["Np", "2a", 0, 0, 0], ["Cl", "4i", 0.2532, 0, 1.0013], ["Cl", "4i", 0.3317, 0, 0.4548], ["Cl", "8j", 0.0369, 0.2504, 0.2169]], "relaxed_in": "r²SCAN+rVV10", "starting_structure": "a calculated one from the Alexandria database"}, "values": {"magnetic_order": "ferromagnetic", "kind_of_order_is_decided_in_this_method": false, "net_moment_μB_per_formula_unit": 3.0, "magnetisation_T": 0.11, "site_moments_μB": {"Np": 2.83, "Cl1": -0.04}, "list_of_orders": [{"order": "spins opposed in half of the Np–Np pairs at 6.05 Å and all at 9.64 Å", "energy_meV_per_magnetic_atom": -0.1}, {"order": "spins opposed in all of the Np–Np pairs at 6.05 Å and all at 9.64 Å", "energy_meV_per_magnetic_atom": 0.0}, {"order": "spins opposed in half of the Np–Np pairs at 6.05 Å and half at 9.64 Å", "energy_meV_per_magnetic_atom": 0.0}, {"order": "parallel spins", "energy_meV_per_magnetic_atom": 0}]}, "ground_state": {"method": "r²SCAN+rVV10", "program": "dft", "energy_above_hull_meV_per_atom": 155}, "notes_on_the_results": {"notes": ["By their coarse meshes of k-points, the list's energies can be several meV off.", "The lowest orders that were compared lie within 1 meV per magnetic atom of each other, so in this method the crystal would order only below about 10 K, if at all, unless other pairs of spins couple more strongly.", "The magnetic order is undecided, since the lowest states are too close to rank with confidence. One of them has opposed spins and no net moment, and the values are for another.", "This is the lowest state found from 12 collinear starts. The list's distances and energies, per Np, are from rougher runs with fewer k-points, on the structure relaxed from parallel spins. With the full k-points, and relaxed only where that promised a gain, the best other state lies within 0.1 meV per Np of it. The gap depends on the order: in r²SCAN+rVV10 and on the same k-points, another state, with opposed spins and no net moment, has a gap that is 0.15 eV wider. The list leaves out further states, from 0.0 up.", "Its bands and formation energy have no values with spin–orbit coupling, since the further runs for that didn't find the crystal's gap again, even without the coupling.", "The sizes of their spin moments in μB with the coupling, and in brackets without it, are: Np 2.68 (2.83), net 2.87 (3.00) per formula unit."]}}